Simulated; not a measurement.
{"material": "amorphous Hf₄₇Si₂₄La₁₇Y₁₂ oxynitride with 12% N", "family": "amorphous high-κ oxides", "design": {"base": "Hf", "second": "La", "second_percent": 17, "third": "Si", "third_percent": 24, "fourth": "Y", "fourth_percent": 12, "nitrogen": 12}, "nominal_atomic_percent": {"Hf": 17.09, "La": 6.18, "N": 7.64, "O": 56.0, "Si": 8.73, "Y": 4.36}, "method": "One cell of this glass, which learned potentials quenched from the melt and DFT then relaxed. One cell's values scatter about the glass's. Springs kept the hot anions from pairing. So fast a quench leaves more disorder than a real glass has, and the composition may really crystallise or unmix. VASP then calculated the cells in r²SCAN+rVV10 at one k-point, without spin. A cell counts as relaxed if no force is over 0.15 eV/Å. A learned potential proposes how the ions follow a strain or a field, and directions in which it slides are pinned. That can leave one cell's modulus a fifth too high. The moduli are Voigt's averages, an upper bound. Neighbours are counted within 1.32 times the cation's usual distance to its three nearest anions, and their means are over the cations. The mean bond length averages each kind of bond's median. The formation energy is from the elements' crystals and molecules, whose runs had their own cutoff and k-meshes, with no correction. The electrons' responses are plain r²SCAN's. The spectrum is of independent electrons on a finer mesh, with the empty bands raised by HSE06's shift. Tauc's line is fitted where α is 30,000 to 200,000 per cm, and no gap is given where it ends well below the cells' lowest transitions. The index is at 633 nm, from ε∞ in a finite field, with that spectrum's dispersion.", "check_against_measurements": {"summary": "Against measurements on dense films and bulk glasses of oxides and oxynitrides, this method's mean error, and its root-mean-square error in a change, were: density 1% low and 5% (45 cases); Young's modulus 18% low and 21% (29 cases); index 1% high and 3% (34 cases); dielectric constant κ 3% low and 37% (76 cases); Tauc gap 13% low and 23% (31 cases, and 1 with no value). Over amorphous materials of all sorts, they were 1% high and 2% for 50 bond lengths, and 1% high and 13% for 53 coordination numbers. No formation energy or thermal conductivity was compared.", "properties": {"density": {"bar": "met", "least_change_taken_as_resolved": "12%"}, "Young's modulus": {"bar": "missed, with an error in a change of 21% (23% among films), against a bar of 11% and 64% for predicting no change", "least_change_taken_as_resolved": "26%"}, "refractive index": {"bar": "missed, with an error in a change of 4.1% among films, against a bar of 3.5% and 19% for predicting no change", "least_change_taken_as_resolved": "7%"}, "dielectric constant κ": {"bar": "missed, with an error in a change of 37% (45% among films), against a bar of 15% and 90% for predicting no change", "least_change_taken_as_resolved": "57%"}, "Tauc gap": {"bar": "missed, with an error in a change of 23%, against a bar of 9% and 39% for predicting no change", "least_change_taken_as_resolved": "26%"}, "mean bond length": {"bar": "missed, with an error in a change of 2.7% among films, against a bar of 2% and 22% for predicting no change", "least_change_taken_as_resolved": "4%"}, "mean coordination number": {"bar": "missed, with an error in a change of 13% (15% among films), against a bar of 10% and 69% for predicting no change", "least_change_taken_as_resolved": "17%"}}}, "atoms_in_the_cell": {"Hf": 16, "La": 6, "N": 7, "O": 56, "Si": 9, "Y": 5}, "density_g_per_cm3": 6.572, "youngs_modulus_gpa": 99.351, "mean_coordination": 5.667, "mean_bond_length_angstrom": 2.145, "formation_energy_ev_per_atom": -3.321, "bulk_modulus_gpa": 92.611, "shear_modulus_gpa": 37.599, "failures": [], "structure_from_the_learned_potential": {"cubic_cell_side_angstrom": 11.074, "positions_angstrom": {"Hf": [[7.7, 5.205, 9.165], [3.405, 5.692, 2.817], [4.124, 10.686, 4.508], [4.925, 2.694, 3.561], [7.528, 8.528, 9.922], [10.838, 5.8, 4.667], [5.563, 5.391, 5.836], [8.848, 10.454, 0.905], [2.047, 6.051, 10.472], [0.002, 1.77, 0.603], [9.602, 2.722, 3.638], [8.205, 8.048, 6.801], [10.845, 3.888, 9.41], [1.399, 10.255, 10.876], [7.127, 1.829, 5.48], [4.907, 7.171, 0.183]], "La": [[4.721, 11.068, 0.01], [9.622, 0.37, 8.087], [11.072, 7.37, 7.977], [7.448, 2.842, 0.886], [9.865, 6.178, 1.228], [3.206, 2.93, 0.177]], "N": [[1.566, 5.092, 8.769], [9.015, 0.918, 5.021], [5.877, 0.806, 4.029], [9.456, 1.873, 1.771], [5.559, 3.315, 5.45], [10.78, 10.773, 0.577], [4.412, 6.432, 4.36]], "O": [[4.591, 1.822, 9.73], [8.629, 8.488, 0.634], [10.932, 2.731, 7.42], [2.832, 9.973, 1.221], [3.5, 0.222, 6.286], [1.267, 5.535, 6.217], [6.408, 4.891, 7.672], [1.028, 0.091, 7.505], [9.321, 4.705, 10.471], [2.19, 8.648, 7.16], [6.559, 7.129, 6.173], [6.901, 3.469, 9.812], [9.963, 7.259, 3.357], [3.114, 1.454, 4.075], [10.204, 2.047, 9.865], [0.74, 2.419, 4.39], [5.413, 4.36, 2.471], [6.843, 0.38, 1.226], [9.704, 9.303, 7.489], [9.495, 4.738, 7.982], [0.625, 7.925, 5.009], [8.277, 2.605, 7.099], [5.709, 8.957, 10.813], [3.294, 7.535, 1.763], [3.728, 5.768, 6.928], [7.022, 5.792, 4.11], [3.277, 10.283, 8.975], [5.402, 9.738, 2.771], [9.642, 6.768, 6.144], [1.653, 6.032, 3.599], [3.576, 5.296, 0.617], [8.027, 10.346, 2.968], [0.859, 9.332, 9.205], [6.242, 0.914, 7.114], [6.528, 6.541, 10.241], [10.338, 4.583, 3.046], [1.844, 1.027, 10.57], [8.599, 7.166, 8.787], [0.868, 3.836, 0.055], [8.243, 10.528, 10.079], [10.341, 9.908, 3.87], [2.994, 3.671, 3.174], [7.61, 2.872, 3.63], [8.015, 9.293, 5.177], [5.914, 6.849, 2.005], [0.355, 6.934, 10.706], [0.885, 8.571, 2.316], [1.589, 1.916, 1.908], [9.774, 4.065, 5.395], [4.704, 1.868, 1.604], [2.832, 9.266, 3.823], [6.868, 9.115, 8.111], [3.366, 7.405, 10.025], [2.888, 3.328, 7.19], [7.783, 5.048, 1.589], [4.918, 9.205, 5.558]], "Si": [[8.911, 10.45, 4.423], [6.484, 10.947, 2.753], [6.614, 5.474, 2.596], [2.494, 8.822, 2.313], [11.01, 8.462, 3.667], [2.392, 4.878, 7.285], [1.967, 2.396, 3.36], [9.592, 3.528, 6.885], [1.936, 9.932, 8.083]], "Y": [[2.726, 7.386, 5.471], [5.049, 10.184, 7.508], [5.585, 2.825, 8.074], [6.162, 7.96, 4.121], [1.806, 1.707, 6.321]]}}, "structure_relaxed_by_dft": {"cubic_cell_side_angstrom": 11.078, "positions_angstrom": {"Hf": [[7.76, 5.239, 9.148], [3.431, 5.663, 2.826], [4.105, 10.697, 4.523], [4.903, 2.689, 3.576], [7.501, 8.514, 9.888], [10.849, 5.761, 4.634], [5.559, 5.375, 5.859], [8.694, 10.378, 0.901], [2.04, 6.139, 10.536], [0.053, 1.425, 0.579], [9.585, 2.668, 3.549], [8.188, 8.05, 6.776], [10.926, 3.982, 9.397], [1.128, 9.613, 0.054], [7.138, 1.823, 5.467], [4.958, 7.17, 0.189]], "La": [[4.437, 11.014, 11.034], [9.72, 0.37, 8.113], [0.064, 7.486, 7.737], [7.323, 2.744, 0.914], [9.928, 6.119, 1.243], [3.189, 2.975, 0.211]], "N": [[1.451, 5.409, 8.72], [8.995, 0.922, 4.953], [5.852, 0.788, 4.025], [9.411, 1.784, 1.698], [5.53, 3.288, 5.47], [10.644, 10.548, 0.708], [4.409, 6.41, 4.376]], "O": [[4.57, 1.933, 9.77], [8.557, 8.412, 0.611], [10.955, 2.759, 7.403], [2.816, 9.864, 1.264], [3.578, 0.335, 6.283], [1.278, 5.564, 6.154], [6.417, 4.885, 7.7], [1.095, 0.206, 7.545], [9.461, 4.892, 10.403], [2.168, 8.766, 7.154], [6.553, 7.12, 6.156], [7.087, 3.45, 9.809], [9.988, 7.242, 3.34], [3.045, 1.371, 3.962], [10.457, 2.084, 9.898], [0.707, 2.403, 4.39], [5.411, 4.352, 2.482], [6.71, 0.319, 1.189], [9.708, 9.366, 7.358], [9.503, 4.727, 7.961], [0.633, 7.918, 5.035], [8.29, 2.601, 7.072], [5.701, 8.98, 10.804], [3.352, 7.488, 1.817], [3.725, 5.824, 6.953], [7.031, 5.752, 4.123], [3.391, 10.31, 8.904], [5.306, 9.713, 2.788], [9.628, 6.77, 6.082], [1.643, 6.046, 3.535], [3.656, 5.309, 0.57], [7.943, 10.309, 2.951], [0.82, 9.437, 9.181], [6.311, 0.898, 7.112], [6.556, 6.538, 10.217], [10.343, 4.558, 3.007], [1.812, 0.556, 10.823], [8.622, 7.196, 8.724], [1.013, 4.294, 11.07], [8.252, 10.501, 10.032], [10.296, 9.882, 3.874], [2.992, 3.666, 3.265], [7.588, 2.863, 3.583], [7.958, 9.297, 5.159], [5.964, 6.828, 2.013], [0.648, 7.445, 11.024], [0.926, 8.608, 2.368], [1.474, 2.149, 1.851], [9.777, 4.046, 5.356], [4.669, 1.917, 1.61], [2.833, 9.225, 3.907], [6.887, 9.104, 8.07], [3.433, 7.437, 10.038], [2.773, 3.428, 7.342], [7.81, 4.988, 1.575], [4.864, 9.167, 5.563]], "Si": [[8.857, 10.442, 4.392], [6.394, 10.918, 2.728], [6.651, 5.437, 2.596], [2.564, 8.762, 2.403], [11.009, 8.457, 3.693], [2.346, 4.997, 7.318], [1.926, 2.412, 3.347], [9.609, 3.528, 6.858], [1.968, 10.035, 8.148]], "Y": [[2.786, 7.448, 5.5], [5.096, 10.179, 7.469], [5.716, 2.79, 8.134], [6.15, 7.936, 4.108], [1.853, 1.79, 6.334]]}}, "run_times": ["melt and quench on the learned potential PET-MAD-S 1.6 (with VASP's single points, to correct its pressure), 6 runs (99 atoms): 7,010 to 11,855 s each on 4 vCPUs (AMD EPYC).", "r²SCAN+rVV10 relaxation in VASP, 6 runs (99 atoms): 766 to 2,687 s each on 16 vCPUs (AMD EPYC).", "r²SCAN response to a field in VASP, 4 runs (99 atoms): 1,599 to 3,975 s each on 16 vCPUs (AMD EPYC, Intel Xeon).", "r²SCAN response to a field in VASP (again, by damped steps, as the Born charges had missed their sum rule) (99 atoms): 2,317 s on 16 vCPUs (Intel Xeon).", "r²SCAN+rVV10 force constants in VASP, 4 runs (99 atoms): 771 to 2,150 s each on 16 vCPUs (AMD EPYC, Intel Xeon).", "r²SCAN+rVV10 elastic constants in VASP, 6 runs (99 atoms): 1,446 to 3,716 s each on 16 vCPUs (AMD EPYC, Intel Xeon).", "HSE06 levels in VASP, 4 runs (99 atoms): 295 to 410 s each on 16 vCPUs (AMD EPYC, Intel Xeon).", "r²SCAN optical spectrum in VASP, 4 runs (99 atoms): 1,001 to 2,058 s each on 16 vCPUs (AMD EPYC, Intel Xeon)."]}